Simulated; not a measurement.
{"material": "amorphous SiO₂/largely crystalline HfO₂ with an oxide layer of 75% V and 25% Be", "family": "dipole layers between amorphous silica and largely crystalline hafnia", "design": {"dopant": "Be", "codopant": "V", "share": 75}, "added_cations_1e14_per_cm2": {"Be": 1.81, "V": 5.44}, "method": "Learned potentials made this structure. NEP89 quenched the two films, and PET-MAD relaxed them, and then, with every mass set to 25 u, melted the middle of the stack at 5000 K, held it at 3200 K for 4.5 ps, cooled it to 1400 K in 9 ps and then to 100 K, and relaxed it. r²SCAN at 500 eV (PAW, Γ point, dipole correction) then relaxed it for up to 12 steps, towards 0.12 eV/Å. Atoms tagged 0 stayed where the potentials put them, and those tagged 2 moved as one body. The undoped stacks' and crystalline oxides' values were calculated beforehand in the DFT code, with the same PAW files. A threshold shift is the vacuum step of a blank, which is the same stack with a layer of HfO₂, less this stack's.", "check_against_measurements": "This method missed its check: for six elements, differences between mean shifts were 0.32 V off, where 0.25 was allowed and predicting no change gives 0.44. That supports a large change's direction, and not its size. The other quantities are unchecked. No measured shift was compared for Be. No measured shift was compared for V.", "limits": "There is no silicon channel, gate metal or fixed charge, and the layer was put at the interface by hand. The potentials have no explicit long-range electrostatics. PET-MAD's energies favour large dipoles more than r²SCAN's do, so it probably exaggerates differences between layers. The slab's free faces can set its gap. The melt's height is fixed by an assumed volume for each oxide, which the added thickness mostly repeats.", "note": "This is one small glass. Its step scatters from glass to glass by 0.6 to 1.2 V, depending on the layer, so only the mean of many is a prediction. A state's shares are as the DFT code divides it among the atoms, and another division would give other shares.", "zero_of_the_shifts": "The blank only adds HfO₂ to HfO₂, which should shift nothing, yet its vacuum step lies 0.26 ± 0.05 V from that of the stack with no layer, for an unknown cause. So the zero of these shifts is unsure by about that much, and those from the blank were mostly more negative than the measured ones.", "threshold_shift_of_all_cells_V": {"mean": 0.0, "standard_error": 0.072, "cells": 127, "mean_from_the_stack_with_no_layer": 0.265}, "r2SCAN": {"vacuum_step_hafnia_less_silica_eV": -1.606, "slab_gap_eV": 2.286, "highest_filled_state_shares": {"O": 0.95, "Si": 0.04, "Hf": 0.0, "V": 0.01, "Be": 0.0}, "lowest_empty_state_shares": {"O": 0.25, "Si": 0.0, "Hf": 0.01, "V": 0.74, "Be": 0.0}, "threshold_shift_V": 0.188, "largest_force_left_eV_per_angstrom": 0.198, "dopants": {"Be": {"effective_coordination_number": 3.88, "oxygen_bond_angstrom": 1.636, "share_of_its_oxygens_on_Si": 0.12, "share_of_its_oxygens_on_Hf": 0.62}, "V": {"effective_coordination_number": 3.78, "oxygen_bond_angstrom": 1.725, "share_of_its_oxygens_on_Si": 0.36, "share_of_its_oxygens_on_Hf": 0.32}}, "Si_O_Si_bridges": 43, "oxygens_on_one_Si": 10, "O_O_bonds": 0}, "structure_from_the_learned_potentials": {"cell_angstrom": [10.5, 10.5, 29.0], "elements": "O O O O O O Si O O O O O Si Si O O Si O O Si O O Si Si O O O Si O Si Si O O O O O Si O O O Si O O Si Si Si O Si Si Si Si Si O O Si Si O O O O O Si O O Si O O O O O O O Hf O Hf Hf O Hf Hf Hf O Hf O O O O O O O Hf Hf O Hf Hf O O O O Hf O O O Hf O O O O Hf O O O O O Hf O O O Hf Hf Hf O Hf O O O Hf Hf O O O O O O O O O O Hf Hf O O O Hf O V O O Be V V O V O O O O O O V O O V O O O O O Be O", "tags": "1101110100001111010000111111010101100110101000101111100111111001100000012111212122221221212121112122112121121112211121111222212211221222212111221111111111111111111111111", "positions_angstrom": [[8.162, 4.643, 10.626], [0.287, 9.932, 14.185], [5.738, 10.232, 6.171], [4.074, 5.213, 10.622], [3.828, 2.952, 12.015], [4.383, 0.869, 10.533], [6.43, 6.566, 7.4], [1.917, 7.506, 11.694], [1.25, 0.537, 7.284], [0.655, 1.933, 5.164], [3.642, 8.702, 6.61], [6.142, 5.999, 8.921], [5.02, 1.99, 11.486], [4.902, 6.436, 9.919], [10.042, 1.342, 8.969], [1.799, 7.98, 16.272], [0.728, 7.141, 7.801], [2.189, 1.711, 9.389], [9.621, 7.134, 5.254], [8.644, 1.46, 8.139], [10.139, 5.967, 7.558], [3.02, 0.403, 5.492], [3.688, 4.562, 12.086], [9.029, 2.366, 12.767], [6.592, 9.024, 12.42], [8.395, 2.143, 11.288], [7.706, 6.423, 12.505], [1.179, 6.273, 12.45], [0.461, 9.756, 5.059], [5.325, 5.698, 14.655], [0.999, 1.764, 8.321], [5.808, 2.756, 15.849], [2.16, 6.698, 7.148], [0.887, 7.622, 9.372], [6.007, 3.042, 10.736], [4.944, 6.432, 6.685], [1.363, 0.512, 5.668], [7.726, 2.6, 8.845], [0.517, 9.627, 11.442], [7.773, 0.113, 7.913], [3.273, 0.473, 9.463], [8.379, 9.39, 5.742], [5.693, 7.184, 14.013], [7.14, 9.61, 6.799], [4.124, 10.233, 6.549], [3.674, 7.267, 7.32], [6.755, 5.001, 15.06], [10.28, 2.947, 6.149], [1.447, 8.6, 10.566], [6.412, 7.44, 12.524], [10.303, 10.399, 12.685], [7.569, 3.146, 10.344], [10.212, 5.986, 11.822], [0.056, 8.493, 7.205], [9.87, 8.713, 5.752], [6.947, 3.829, 16.177], [10.442, 1.536, 12.675], [2.561, 9.584, 9.904], [0.458, 3.37, 15.213], [2.146, 4.984, 12.386], [9.03, 3.991, 13.011], [9.252, 5.818, 6.202], [8.962, 2.128, 6.687], [5.496, 7.176, 11.213], [8.757, 5.278, 12.012], [9.746, 4.379, 5.558], [3.961, 7.389, 8.915], [6.796, 8.162, 7.463], [7.65, 5.815, 6.607], [4.055, 0.388, 8.042], [0.745, 3.134, 7.464], [3.992, 1.344, 14.293], [5.18, 6.688, 22.411], [8.6, 4.25, 19.823], [5.242, 0.416, 18.602], [8.709, 5.773, 18.503], [5.179, 2.804, 23.884], [6.935, 8.332, 19.799], [3.43, 4.1, 23.514], [1.66, 0.398, 18.582], [1.68, 2.804, 23.887], [6.931, 9.351, 23.512], [10.43, 0.321, 22.126], [6.93, 2.85, 21.93], [9.182, 0.23, 16.343], [5.182, 8.056, 23.882], [5.18, 10.496, 23.936], [5.126, 9.468, 20.015], [3.428, 2.849, 21.929], [1.703, 5.67, 18.633], [3.43, 9.35, 23.512], [6.975, 9.732, 18.31], [6.928, 4.1, 23.514], [10.423, 2.995, 19.812], [10.465, 6.844, 18.363], [1.667, 4.205, 20.011], [3.43, 0.322, 22.122], [3.645, 9.191, 15.189], [8.678, 6.686, 22.412], [10.433, 8.101, 21.926], [3.402, 4.442, 18.116], [6.937, 1.7, 18.354], [10.43, 9.348, 23.513], [5.243, 4.278, 19.788], [3.431, 5.573, 22.125], [3.116, 3.223, 15.839], [5.175, 1.75, 20.263], [1.679, 6.686, 22.41], [8.715, 9.472, 20.064], [9.543, 5.668, 16.128], [8.072, 1.573, 13.808], [8.68, 8.055, 23.883], [8.679, 10.497, 23.941], [6.912, 3.066, 19.792], [1.684, 1.722, 20.258], [1.638, 5.476, 16.513], [10.431, 2.848, 21.932], [8.692, 0.374, 18.545], [10.443, 8.324, 19.824], [3.442, 3.077, 19.757], [1.677, 9.495, 20.076], [5.181, 1.437, 22.412], [3.431, 8.099, 21.927], [1.68, 5.246, 23.937], [5.179, 5.246, 23.939], [5.13, 5.805, 18.395], [1.68, 1.436, 22.414], [8.681, 2.806, 23.887], [6.998, 6.85, 18.371], [10.432, 4.264, 18.112], [8.676, 5.246, 23.94], [6.928, 5.572, 22.124], [1.671, 6.963, 20.283], [6.933, 8.101, 21.926], [1.679, 8.055, 23.881], [6.932, 0.324, 22.124], [1.681, 10.496, 23.94], [3.403, 8.329, 19.798], [10.429, 4.1, 23.516], [10.433, 9.608, 18.217], [5.183, 6.951, 20.188], [8.715, 6.938, 20.233], [8.682, 1.438, 22.415], [10.428, 5.572, 22.126], [5.24, 9.322, 15.648], [3.375, 6.89, 18.387], [8.69, 1.709, 20.253], [3.156, 4.662, 16.448], [0.7, 6.865, 15.744], [7.156, 0.069, 13.217], [5.485, 8.168, 16.738], [4.229, 1.962, 15.716], [5.903, 1.094, 12.519], [0.942, 6.657, 14.047], [10.444, 1.634, 18.356], [3.281, 9.563, 18.087], [1.568, 0.014, 16.48], [3.437, 1.645, 18.336], [10.47, 9.797, 15.921], [4.594, 5.009, 13.369], [4.458, 5.591, 16.044], [10.01, 4.002, 16.3], [9.869, 8.129, 15.923], [8.444, 3.189, 16.168], [6.728, 9.94, 14.738], [4.98, 0.373, 16.574], [6.846, 4.46, 17.714], [2.698, 9.311, 16.506], [8.746, 10.003, 12.557]]}, "structure_after_r2SCAN": {"cell_angstrom": [10.5, 10.5, 29.0], "elements": "O O O O O O Si O O O O O Si Si O O Si O O Si O O Si Si O O O Si O Si Si O O O O O Si O O O Si O O Si Si Si O Si Si Si Si Si O O Si Si O O O O O Si O O Si O O O O O O O Hf O Hf Hf O Hf Hf Hf O Hf O O O O O O O Hf Hf O Hf Hf O O O O Hf O O O Hf O O O O Hf O O O O O Hf O O O Hf Hf Hf O Hf O O O Hf Hf O O O O O O O O O O Hf Hf O O O Hf O V O O Be V V O V O O O O O O V O O V O O O O O Be O", "tags": "1101110100001111010000111111010101100110101000101111100111111001100000012111212122221221212121112122112121121112211121111222212211221222212111221111111111111111111111111", "positions_angstrom": [[8.228, 4.678, 10.483], [0.529, 9.984, 13.955], [5.738, 10.232, 6.171], [4.081, 5.223, 10.564], [3.879, 3.004, 12.051], [4.432, 0.963, 10.512], [6.43, 6.566, 7.4], [2.008, 7.568, 11.632], [1.25, 0.537, 7.284], [0.655, 1.933, 5.164], [3.642, 8.702, 6.61], [6.142, 5.999, 8.921], [5.072, 2.048, 11.503], [4.908, 6.452, 9.897], [10.04, 1.352, 8.969], [1.812, 8.321, 15.969], [0.728, 7.141, 7.801], [2.19, 1.715, 9.389], [9.621, 7.134, 5.254], [8.644, 1.46, 8.139], [10.139, 5.967, 7.558], [3.02, 0.403, 5.492], [3.734, 4.613, 12.044], [9.114, 2.443, 12.64], [6.704, 9.153, 12.166], [8.446, 2.182, 11.188], [7.839, 6.548, 12.283], [1.239, 6.33, 12.338], [0.461, 9.756, 5.059], [5.531, 5.826, 14.434], [0.999, 1.764, 8.321], [5.867, 2.871, 15.75], [2.16, 6.698, 7.148], [0.93, 7.642, 9.346], [6.055, 3.116, 10.764], [4.944, 6.432, 6.685], [1.363, 0.512, 5.668], [7.687, 2.599, 8.794], [0.575, 9.704, 11.269], [7.773, 0.113, 7.913], [3.317, 0.516, 9.467], [8.379, 9.39, 5.742], [5.921, 7.32, 13.867], [7.14, 9.61, 6.799], [4.124, 10.233, 6.549], [3.674, 7.267, 7.32], [6.916, 5.027, 14.772], [10.28, 2.947, 6.149], [1.529, 8.638, 10.493], [6.554, 7.573, 12.34], [10.425, 10.493, 12.519], [7.589, 3.19, 10.277], [10.32, 6.008, 11.628], [0.056, 8.493, 7.205], [9.87, 8.713, 5.752], [7.091, 3.883, 15.92], [10.535, 1.629, 12.534], [2.678, 9.594, 9.882], [0.63, 3.577, 14.933], [2.207, 5.047, 12.382], [9.104, 4.072, 12.859], [9.252, 5.818, 6.202], [8.962, 2.128, 6.687], [5.508, 7.222, 11.165], [8.848, 5.347, 11.836], [9.746, 4.379, 5.558], [3.961, 7.389, 8.915], [6.796, 8.162, 7.463], [7.65, 5.815, 6.607], [4.055, 0.388, 8.042], [0.745, 3.134, 7.464], [3.886, 1.386, 14.361], [5.424, 6.9, 22.056], [8.842, 4.438, 19.481], [5.541, 0.594, 18.249], [8.948, 5.949, 18.14], [5.423, 3.016, 23.53], [7.182, 8.515, 19.453], [3.673, 4.312, 23.16], [1.886, 0.579, 18.236], [1.924, 3.017, 23.532], [7.175, 9.563, 23.157], [10.674, 0.534, 21.771], [7.173, 3.063, 21.575], [9.445, 0.409, 16.049], [5.426, 8.268, 23.528], [5.423, 10.709, 23.582], [5.377, 9.676, 19.666], [3.672, 3.062, 21.575], [1.929, 5.859, 18.331], [3.674, 9.563, 23.157], [7.248, 9.907, 17.971], [7.171, 4.312, 23.16], [10.664, 3.188, 19.472], [10.703, 7.043, 17.984], [1.906, 4.397, 19.714], [3.674, 0.535, 21.768], [3.89, 9.227, 14.947], [8.922, 6.899, 22.058], [10.677, 8.313, 21.571], [3.598, 4.646, 17.794], [7.204, 1.886, 18.049], [10.674, 9.56, 23.159], [5.463, 4.493, 19.433], [3.675, 5.785, 21.771], [3.276, 3.565, 15.462], [5.369, 1.959, 19.886], [1.923, 6.899, 22.055], [8.968, 9.671, 19.732], [9.644, 5.766, 15.943], [8.159, 1.659, 13.684], [8.924, 8.268, 23.529], [8.923, 10.709, 23.587], [7.131, 3.298, 19.444], [1.984, 1.916, 19.87], [1.872, 5.775, 16.226], [10.674, 3.06, 21.578], [8.937, 0.572, 18.226], [10.682, 8.511, 19.482], [3.685, 3.284, 19.381], [1.903, 9.701, 19.758], [5.425, 1.649, 22.057], [3.675, 8.312, 21.573], [1.923, 5.458, 23.583], [5.423, 5.459, 23.584], [5.353, 6.06, 18.008], [1.923, 1.649, 22.059], [8.925, 3.018, 23.532], [7.26, 7.008, 18.059], [10.701, 4.429, 17.791], [8.92, 5.458, 23.586], [7.172, 5.785, 21.77], [1.883, 7.17, 19.948], [7.177, 8.313, 21.572], [1.923, 8.267, 23.526], [7.176, 0.537, 21.77], [1.924, 10.708, 23.585], [3.639, 8.546, 19.458], [10.672, 4.313, 23.162], [10.692, 9.797, 17.885], [5.423, 7.178, 19.835], [8.982, 7.136, 19.884], [8.926, 1.65, 22.061], [10.671, 5.785, 21.772], [5.459, 9.326, 15.486], [3.571, 7.09, 18.08], [8.948, 1.907, 19.918], [3.34, 4.943, 16.163], [0.75, 7.082, 15.575], [7.284, 0.126, 13.103], [5.614, 8.212, 16.666], [4.199, 2.175, 15.678], [5.918, 1.152, 12.561], [0.896, 6.783, 13.888], [10.677, 1.835, 18.013], [3.484, 9.766, 17.765], [1.8, 0.263, 16.155], [3.7, 1.896, 17.799], [10.704, 9.913, 15.682], [4.713, 5.159, 13.218], [4.699, 5.805, 15.837], [10.139, 4.091, 16.037], [9.9, 8.282, 15.702], [8.598, 3.244, 15.886], [6.989, 9.866, 14.579], [5.3, 0.411, 16.269], [7.071, 4.612, 17.416], [2.883, 9.527, 16.172], [8.875, 10.073, 12.481]]}, "run_times": ["melt and quench of 2 cells with the learned potential PET-MAD, 64 runs (169 atoms): 3,076 to 5,686 s each on 4 vCPUs (AMD EPYC, Intel Xeon).", "r²SCAN relaxation, 127 runs (169 atoms): 107 to 1,197 s each on 16 vCPUs (AMD EPYC, Intel Xeon).", "HSE06 single point, 4 runs (169 atoms): 589 to 665 s each on 16 vCPUs (AMD EPYC)."]}